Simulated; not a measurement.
{"formula": "TiOF", "space_group": "P4_12_12", "property": "refractive index and optical absorption", "method": {"name": "r²SCAN+U by independent particles, moved to HSE06's gap, without excitons, local fields, phonons or spin–orbit coupling", "program": "dft", "known_error": "We have no test on magnets, and in our tests on 54 other crystals with direct gaps over 1.2 eV, it missed the refractive index measured below the gap by 3% on average."}, "notes": ["In a magnet one shift for all transitions is crude, and those within an ion's own shell, which colour many such crystals, are missing.", "The onsets share the error of HSE06's gap. In our tests on seven magnetic oxides of Ti or V, HSE06's gap was 0.9 to 2.2 eV wider than the measured one.", "Coordinates of k are in the reciprocal axes of the conventional cell.", "The remaining notes are on the crystal's structure and ground state.", "r²SCAN+U can choose the wrong magnetic order, or give one to a crystal that really has none.", "A U can give moments to a compound with one d electron that really has none, as it does the metal SrVO₃, and VO₂, whose ions really pair."], "structure": {"cell": {"a": 4.686, "c": 6.414}, "sites": [["Ti", "4a", 0.0357, 0.0357, 0], ["O", "4a", 0.3127, 0.3127, 0], ["F", "4a", 0.7058, 0.7058, 0]], "relaxed_in": "r²SCAN+U (U = 1.4 eV on Ti)", "starting_structure": "a calculated one from the Open Quantum Materials Database"}, "values": {"refractive_index_at_long_wavelengths": 1.9, "electronic_permittivity": 3.61, "refractive_index_at_589_nm": 1.96, "refractive_index_at_589_nm_by_polarisation": {"across c": 1.97, "along c": 1.93}, "birefringence_at_long_wavelengths": 0.047, "birefringence_at_589_nm": 0.046, "abbe_number": null, "onset_of_direct_absorption_at_1_per_μm_eV": 2.87, "onset_above_band_gap_eV": 0.22, "onset_of_direct_absorption_at_10_per_μm_eV": 4.45, "direct_absorption_at_589_nm_per_μm": 0, "efficiency_of_an_ideal_solar_cell_0.5_μm_thick_by_direct_absorption_percent": 6.7}, "ground_state": {"method": "r²SCAN+U", "program": "dft", "energy_above_hull_meV_per_atom": 23, "magnetic_order": "ferromagnetic"}, "notes_on_the_results": {"notes": ["Every transition is moved up by 1.00 eV, which makes the least direct gap 2.67 eV, as in HSE06. The band gap in HSE06 is 2.65 eV, and without phonons nothing is absorbed between the two.", "The transition across r²SCAN+U's least direct gap, at a point near k = (0.45, 0, 0), is forbidden or nearly so: its Kane energy 2|p|²/m is under 0.01 eV. No transition at that point up to 3.0 eV higher has a mean Kane energy of 1 eV.", "Some polarisation reaches 1 per μm at 2.72 eV, and at 2.92 eV all of them do, a spread of 0.19 eV. By axis, it is first reached at 2.92 eV across c and 2.72 eV along c.", "Up to 10 eV, the mean ε₂, smoothed by 0.1 eV, has peaks of 0.58 at 3.1 eV, 1.8 at 4.8 eV, 3.2 at 6.8 eV and 3.7 at 7.4 eV.", "The mean index rises by 0.0610 from 656 to 486 nm, for an Abbe number of 15.7, which doesn't count, since the crystal absorbs at or near those wavelengths.", "Sunlight (AM1.5G) offers 4.5 mA/cm² above the band gap of 2.65 eV, of which a film 500 nm thick on a mirror, with no reflection at its front, absorbs 3.1. With only the radiative loss of a perfect absorber with that gap, a film's efficiency would be 6.7%.", "The remaining notes are on the crystal's structure and ground state.", "The crystal lies 23 meV per atom above another structure of this formula, one from our own calculations in space group Pmn2_1."]}, "run_times": {"this_property": ["HSE06 single point with band energies (12 atoms, 64 k-points, bands at 2 k-points, spin-polarised): 38 s on 16 vCPUs (Intel Xeon).", "r²SCAN+U single point with independent-particle optics (12 atoms, 256 k-points, 105 bands, k·p interpolation between the k-points, spin-polarised): 2.5 min on 4 vCPUs (Intel Xeon).", "r²SCAN+U single point with independent-particle optics (12 atoms, 256 k-points, 1 k-point for the optics, 37 empty bands, spin-polarised): 2.1 min on 4 vCPUs (Intel Xeon).", "Together these used 29 vCPU-minutes."]}}